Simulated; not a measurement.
{"formula": "K2ZnSnF6", "space_group": "R-3", "property": "Mössbauer parameters", "of": {"nucleus": "119Sn"}, "method": {"name": "r²SCAN", "program": "dft", "known_error": "In our tests its isomer shifts missed 27 measured ones by 0.12 mm/s on average, and its splittings were typically a quarter off, and too large for tin(II)."}, "notes": ["The parameters are for atoms at rest. Velocities are for the γ ray of 23.87 keV. The splitting has the sign of eQVzz, for the excited level's tabulated quadrupole moment Q of −132 mb (Stone, IAEA, INDC(NDS)-0833, 2021).", "The isomer shift is against CaSnO₃ or SnO₂, from the density at the nucleus by a straight line that is fitted to the measured shifts of 27 sites. How well it ranks similar crystals hasn't been tested.", "Spin–orbit coupling is left out, which can move the gradients at and beside Sn. In our tests it moved some heavy elements' by next to nothing, and Bi's in Bi₂Se₃ by over half.", "The remaining notes are on the crystal's structure and ground state.", "The gap of a halide in r²SCAN is typically 25 to 35% too narrow, by our tests."], "structure": {"cell": {"a": 6.179, "c": 14.51}, "sites": [["K", "6c", 0, 0, 0.2433], ["Zn", "3a", 0, 0, 0], ["Sn", "3b", 0, 0, 0.5], ["F", "18f", 0.0314, 0.4474, 0.747]], "relaxed_in": "r²SCAN", "starting_structure": "a calculated one from the Alexandria database"}, "values": {"sites": {"Sn": {"isomer_shift_mm_per_s": 4.47, "quadrupole_splitting_mm_per_s": -0.19, "Vzz_1e21_V_per_m2": 2.25, "asymmetry": 0, "Vzz_axis": "along c"}}}, "ground_state": {"method": "r²SCAN", "program": "dft", "energy_above_hull_meV_per_atom": 99, "magnetic_order": "none"}, "notes_on_the_results": {"notes": ["By Löwdin's projections, Sn's valence shell holds 1.85 s and 0.99 p electrons, of which the p orbital along the axis of Vzz holds 0.32 electrons, and the two across it 0.33 each on average. These counts move charge from anions to cations, so they compare only between sites with like neighbours, and to about 0.03 electron. In our tests an imbalance of under 0.2 electron followed the gradient poorly. In a few test crystals an s electron was worth about +3.6 mm/s of shift, and a p electron −0.4."]}, "run_times": {"this_property": ["r²SCAN single point with electric field gradients (10 atoms, 6×6×6 k-mesh): 14 s on 4 vCPUs (Intel Xeon).", "r²SCAN single point (10 atoms, 6×6×6 k-mesh): 11 s on 4 vCPUs (Intel Xeon).", "Together these used 1.7 vCPU-minutes."]}}